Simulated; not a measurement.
{"formula": "Mg2CdO3", "space_group": "P-3m1", "property": "lattice thermal conductivity", "of": {"temperature_K": 300}, "method": {"name": "the phonons' Boltzmann equation with three-phonon, four-phonon and isotope scattering, and wave-like tunnelling between branches, on forces from r²SCAN", "program": "The DFT code, phono3py 4.13 and FourPhonon 1.3, with our own scripts for the force constants", "known_error": "In our test of r²SCAN near 300 K on 44 crystals that are bonded in three dimensions, it lay typically 13% above single crystals' measured values and 50% above polycrystals', and one in ten was off by a factor of 2."}, "notes": ["Mg and Cd are ordered here on sites with like surroundings, over which a real sample may mix them at random. The conductivity is the ordered model's. Scattering by disorder is left out, so the disordered alloy's may be several times lower, above all where it mixes unlike masses.", "The conductivity is a mean over directions, for the perfect lattice as it is at 0 K, whether or not that survives to this temperature.", "The force constants were fitted to the forces in 124 randomly displaced supercells, with Born charges found by perturbation theory with r²SCAN.", "The strongest bonds set the cubic forces' share, which says little of a loosely held atom.", "The carriers' medians are weighted by the heat that each mode carries, and that of the free path needn't be the product of the other two. These medians follow whichever modes still carry the heat, so more scattering can raise them.", "Branches are counted from the lowest at each wavevector.", "The phonons' mesh has 2,023 wavevectors, and a listed mode's share of the heat is that of all its equivalent wavevectors together. The modes nearest Γ also stand for the longer waves that the mesh misses, so their shares, and those of the lowest frequencies, depend on the mesh.", "Tunnelling between branches is in the conductivity, and is left out of the shares of the heat and of the medians.", "The grains' walls are taken to scatter every phonon. The values by axis within one grain have the bulk crystal's tunnelling.", "An element's sites are numbered in the order in which the structure lists them.", "Wavevectors q are in the reciprocal axes of the conventional cell.", "The remaining notes are on the crystal's structure and ground state.", "The gap in r²SCAN is typically 20 to 30% too narrow, by our tests."], "structure": {"cell": {"a": 3.08, "c": 7.702}, "sites": [["Mg", "2d", "1/3", "2/3", 0.344], ["Cd", "1a", 0, 0, 0], ["O", "1b", 0, 0, 0.5], ["O", "2d", "1/3", "2/3", 0.8055]], "relaxed_in": "r²SCAN", "starting_structure": "a calculated one from the Open Quantum Materials Database"}, "values": {"conductivity_W_per_m_K": 10, "conductivity_by_axis_W_per_m_K": {"a": 12, "b": 12, "c": 7.9}, "isotopically_pure_conductivity_W_per_m_K": 11, "conductivity_in_100_nm_grains_W_per_m_K": 7.3, "conductivity_by_axis_within_one_100_nm_grain_W_per_m_K": {"a": 9.1, "b": 9.1, "c": 3.7}, "frequency_below_which_heat_is_carried_in_100_nm_grains_cm-1": {"50%": 156, "90%": 354}, "percent_of_heat_by_the_lowest_three_branches_in_100_nm_grains": 49, "lattice_thermal_diffusivity_mm2_per_s": 3.3, "isochoric_heat_capacity_MJ_per_m3_K": 3.15, "heat_carriers": {"median_free_path_nm": 15, "median_speed_km_per_s": 3.6, "median_lifetime_ps": 5.9, "percent_of_heat_capacity_that_carries_half_the_heat": 2.0}, "frequency_below_which_heat_is_carried_cm-1": {"50%": 98, "90%": 325}, "percent_of_heat_by_frequency_cm-1": {"0 to 50": 21, "50 to 100": 30, "100 to 150": 12, "150 to 200": 8, "200 to 250": 6, "250 to 300": 10, "300 to 350": 6, "350 to 400": 4, "over 400": 4}, "percent_of_heat_by_branch": {"1": 13, "2": 24, "3": 26, "4": 7, "5": 7, "6": 4, "7 to 18": 20}, "modes_that_carry_the_most_heat": [{"branch": 3, "at": "q = (0, 0, 1/7)", "equivalent_wavevectors": 2, "frequency_cm-1": 47, "speed_km_per_s": 7.5, "lifetime_ps": 120, "percent_of_heat": 7.1}, {"branch": 2, "at": "q = (1/17, 0, 1/7)", "equivalent_wavevectors": 6, "frequency_cm-1": 41, "speed_km_per_s": 4.0, "lifetime_ps": 77, "percent_of_heat": 3.8}, {"branch": 3, "at": "q = (1/17, 0, 0)", "equivalent_wavevectors": 6, "frequency_cm-1": 51, "speed_km_per_s": 6.5, "lifetime_ps": 24, "percent_of_heat": 3.7}, {"branch": 1, "at": "q = (1/17, 0, 1/7)", "equivalent_wavevectors": 6, "frequency_cm-1": 39, "speed_km_per_s": 3.8, "lifetime_ps": 78, "percent_of_heat": 3.4}, {"branch": 3, "at": "q = (0, 1/17, 1/7)", "equivalent_wavevectors": 6, "frequency_cm-1": 66, "speed_km_per_s": 6.2, "lifetime_ps": 22, "percent_of_heat": 2.6}, {"branch": 2, "at": "q = (0, 1/17, 1/7)", "equivalent_wavevectors": 6, "frequency_cm-1": 41, "speed_km_per_s": 4.1, "lifetime_ps": 40, "percent_of_heat": 2.1}, {"branch": 2, "at": "q = (1/17, 0, 0)", "equivalent_wavevectors": 6, "frequency_cm-1": 30, "speed_km_per_s": 3.9, "lifetime_ps": 29, "percent_of_heat": 1.6}, {"branch": 2, "at": "q = (1/17, 1/17, 0)", "equivalent_wavevectors": 6, "frequency_cm-1": 52, "speed_km_per_s": 3.7, "lifetime_ps": 43, "percent_of_heat": 1.6}], "heat_capacity_weighted_anharmonic_linewidth_percent_of_frequency": 1.9, "cubic_forces_at_classical_thermal_displacements_percent_of_harmonic": 16, "four_phonon_percent_of_heat_carrying_phonons_scattering": 7, "tunnelling_percent_of_conductivity": 4}, "ground_state": {"method": "r²SCAN", "program": "dft", "energy_above_hull_meV_per_atom": 53, "magnetic_order": "none"}, "notes_on_the_results": {"notes": ["The conductivity would be 9% higher without four-phonon scattering, and 2% lower in the relaxation-time approximation.", "Our own correction for the longest sound waves, which phono3py's mesh samples poorly, gives 10% of the conductivity.", "Tunnelling isn't calculated again for the mean values without four-phonon scattering, with one isotope of each element and in grains, but is held at 0.39 W/(m K).", "By the fitted force constants, the lowest optical mode at Γ is 131 cm⁻¹, moving the atoms mostly perpendicular to c, with 44% of its kinetic energy on Cd, 36% on Mg and 20% on O (14% on O1); and the lowest mode of the waves that double the cell, at A, is 69 cm⁻¹, moving the atoms mostly perpendicular to c, with 89% of its kinetic energy on Cd.", "A separate calculation of its harmonic spectrum, by frozen waves, found no imaginary mode at its own wavevectors."]}, "run_times": {"this_property": ["Drawing of randomly displaced supercells: 1 s on 4 vCPUs (AMD EPYC).", "r²SCAN single point, 128 runs: from 6 s (18 atoms, 18 k-points) to 19 s (30 atoms, 24 k-points) on 4 vCPUs (AMD EPYC), summing to 21 min.", "r²SCAN DFPT permittivity and Born charges with their ground state (6 atoms, 243 k-points, further k-points of its own for the field's response): 16 s on 4 vCPUs (AMD EPYC).", "phono3py and FourPhonon, phonon Boltzmann transport with three-phonon scattering and randomly sampled four-phonon processes, after a fit of force constants to given forces (6 atoms, 2,023 three-phonon q-points): 2.5 min on 16 vCPUs (Intel Xeon).", "Together these used 2.1 vCPU-hours."]}}